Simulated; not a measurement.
{"formula": "Mg3N2", "space_group": "P6_3/mmc", "property": "spin–orbit splittings at the band edges", "method": {"name": "r²SCAN with spin–orbit coupling", "program": "dft", "known_error": "In our tests on 11 semiconductors with no atom heavier than tellurium, r²SCAN's split-off energies were typically 5% under the measured ones (in Carrier and Wei, arXiv:cond-mat/0403409), while its gaps are usually too narrow, and its spin splittings have had only one test against measurement (Sakano et al., arXiv:1205.3005)."}, "notes": ["The bands, and so the gap, were made self-consistent with spin–orbit coupling, with no atom moved.", "The crystal has an inversion, which with time reversal keeps every level twofold, so no band's spins are split.", "The remaining notes are on the crystal's structure and ground state.", "The gap in r²SCAN is typically 20 to 30% too narrow, by our tests."], "caution": "The crystal's structure or ground state is in some doubt; see the notes after the results.", "values": {"r²SCAN_gap_without_the_coupling_eV": 1.94, "r²SCAN_gap_with_the_coupling_eV": 1.93, "valence_top_at": "Γ", "conduction_bottom_at": "Γ", "valence_spin_splitting_meV": 0, "valence_spin_splitting_coefficient_α_eV_Å": 0, "conduction_spin_splitting_meV": 0, "conduction_spin_splitting_coefficient_α_eV_Å": 0}, "measured": ["Measured on Mg3N2 (anti-bixbyite, Ia-3): band gap 2.8 eV.", "Measured on Mg3N2 (Ia-3): band gap 2.8 eV."], "structure": {"cell": {"a": 3.458, "c": 12.08}, "sites": [["Mg", "2b", 0, 0, 0.25], ["Mg", "4f", "1/3", "2/3", 0.0793], ["N", "2a", 0, 0, 0], ["N", "2c", "1/3", "2/3", 0.25]], "relaxed_in": "r²SCAN", "starting_structure": "a guess, made by putting other elements into another crystal's structure, and relaxing or resizing it with learned potentials"}, "ground_state": {"method": "r²SCAN", "program": "dft", "energy_above_hull_meV_per_atom": 67, "magnetic_order": "none"}, "notes_on_the_results": {"notes": ["Without the coupling, neither edge is a threefold level that lies clear of the other bands, so no split-off energy is given.", "The remaining notes are on the crystal's structure and ground state.", "The crystal lies 67 meV per atom above another structure of this formula, one from the Materials Project in space group Ia-3."]}, "run_times": {"this_property": ["r²SCAN+SOC single point with band energies (10 atoms, 98 k-points, with a search for the band edges over many further k-points): 9 s on 16 vCPUs (AMD EPYC)."]}}